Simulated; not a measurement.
{"formula": "Cs8Ga11", "space_group": "R-3c", "property": "electric field gradients and quadrupole couplings", "method": {"name": "r²SCAN", "program": "dft", "known_error": "In our tests on 74 crystals, none a known magnet or with a U, 83 quadrupole couplings lay typically 10% from the measured ones, but small ones can be far off, and in four salts with nearly degenerate d orbitals Fe's Mössbauer splittings were mostly 1.6 to 3 times too large."}, "notes": ["The gradients are for atoms at rest. Vzz is the tensor's principal value of largest size. A coupling is the size of eQVzz/h, for the isotope's tabulated quadrupole moment Q (Stone, IAEA, INDC(NDS)-0833, 2021). A site's number counts its element's sites in the structure's order.", "The gradients are those of the magnetic state, whose order, uneven filling of the orbitals or slight distortion can give a site a gradient or an asymmetry that the structure's symmetry forbids. Where it makes a site's atoms differ, the largest is given. An NQR line leaves out the hyperfine field of that order, which would split it."], "caution": "Some of these results are doubtful; see the notes after them.", "values": {"sites": {"Cs1": {"Vzz_1e21_V_per_m2": 11.2, "asymmetry": 0.0, "isotope": "133Cs", "quadrupole_coupling_size_MHz": 0.93, "highest_NQR_line_MHz": 0.199}, "Cs2": {"Vzz_1e21_V_per_m2": 6.96, "asymmetry": 0.95, "isotope": "133Cs", "quadrupole_coupling_size_MHz": 0.578, "highest_NQR_line_MHz": 0.112}, "Ga1": {"Vzz_1e21_V_per_m2": -0.03}, "Ga2": {"Vzz_1e21_V_per_m2": 5.64, "asymmetry": 0.65, "Vzz_axis": "at right angles to c", "isotope": "69Ga", "quadrupole_coupling_size_MHz": 23.3, "highest_NQR_line_MHz": 12.4}, "Ga3": {"Vzz_1e21_V_per_m2": -4.93, "asymmetry": 0.71, "Vzz_axis": "at 35° to its shortest bond (to Ga)", "isotope": "69Ga", "quadrupole_coupling_size_MHz": 20.4, "highest_NQR_line_MHz": 11.0}}}, "structure": {"cell": {"a": 9.996, "c": 51.077}, "sites": [["Cs", "12c", 0, 0, 0.0781], ["Cs", "36f", 0.0292, 0.4034, 0.3105], ["Ga", "12c", 0, 0, 0.2067], ["Ga", "18e", 0.184, 0, 0.25], ["Ga", "36f", 0.0032, 0.2533, 0.7234]], "relaxed_in": "r²SCAN", "starting_structure": "a calculated one from the Materials Project"}, "ground_state": {"method": "r²SCAN", "program": "dft", "energy_above_hull_meV_per_atom": 0, "magnetic_order": "ferromagnetic", "kind_of_order_is_decided_in_this_method": false}, "notes_on_the_results": {"notes": ["By Löwdin's projections, Ga1's p orbital along the axis of Vzz holds 0.73 electrons, and the two across it 0.65 each on average; Ga2's p orbital along the axis of Vzz holds 0.64 electrons, and the two across it 0.68 each on average; Ga3's p orbital along the axis of Vzz holds 0.79 electrons, and the two across it 0.61 each on average. These counts move charge from anions to cations, so they compare only between sites with like neighbours, and to about 0.03 electron. In our tests an imbalance of under 0.2 electron followed the gradient poorly.", "At Cs1 and Cs2, a coarser mesh of k-points may change the gradient by up to a quarter, or by 0.04 × 10²¹ V/m² where it is small.", "At Ga1 the asymmetry comes out as 0.00, with Vzz along c, and 69Ga's coupling and highest NQR line as 0.14 and 0.07 MHz. Only Vzz is given as a value, and it shows only that the gradient is near zero, since in a metal so small a one may be mostly the k-mesh's noise.", "Where the asymmetry is near 1, Vzz's sign and axis say little.", "The remaining notes are on the crystal's structure and ground state.", "The magnetic order is undecided, since a rougher run with opposed spins, which are slight within the atomic spheres, ended near or below parallel spins and wasn't followed up. DFT often gives a metal weak moments that the real one lacks, so this one's may not be real."]}, "run_times": {"this_property": ["r²SCAN single point with electric field gradients, 2 runs (38 atoms, spin-polarised): 2.3 min (49 k-points) and 3.6 min (81 k-points) on 16 vCPUs.", "r²SCAN single point (38 atoms, 64 k-points, spin-polarised): 2.6 min on 16 vCPUs (AMD EPYC).", "Together these used 2.3 vCPU-hours."]}}